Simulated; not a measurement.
{"formula": "Ba2MgSnS5", "space_group": "Cmc2_1", "property": "spontaneous polarisation and its reversal", "method": {"name": "r²SCAN+rVV10, with a search for a non-polar structure from which the Berry phase could be followed, at 0 K", "program": "The DFT code, with our own scripts for that search", "known_error": "In our tests on eight crystals a second program repeated the reference's energy within about 4 meV per atom, but those references all had sound paths to their crystals, and lay less than 200 meV per atom above them."}, "notes": ["The reference was relaxed with its symmetry held, and is given with its own axes, origin and order of sites.", "The search went on to far references, which take a large shear, or a shift of over 1.2 Å for some atom or 0.56 Å as a root mean square.", "Of three far references that were found, DFT was given only the one that a learned potential, PET-OMat, chose after relaxing each itself. No value here is the potential's.", "References were sought only in the crystal's primitive cell. An antipolar order that needs a larger cell wasn't tried, and could lie far lower, even below the crystal.", "The values leave out spin–orbit coupling."], "caution": "Some of these results are doubtful; see the notes after them.", "structure": {"cell": {"a": 3.997, "b": 18.593, "c": 12.55}, "sites": [["Ba", "4a", 0, 0.1267, 0], ["Ba", "4a", 0, 0.133, 0.3701], ["Mg", "4a", 0, 0.2245, 0.65], ["Sn", "4a", 0, 0.4377, 0.2373], ["S", "4a", 0, 0.0397, 0.6259], ["S", "4a", 0, 0.2941, 0.0266], ["S", "4a", 0, 0.3156, 0.2979], ["S", "4a", 0, 0.3535, 0.6817], ["S", "4a", 0, 0.4984, 0.4029]], "relaxed_in": "r²SCAN+rVV10", "starting_structure": "a calculated one from the Alexandria database"}, "values": {"spontaneous_polarisation_μC_per_cm2": null, "switching_barrier_upper_bound_meV_per_atom": null, "polar_well_depth_upper_bound_meV_per_atom": null, "ideal_switching_field_upper_bound_MV_per_cm": null, "reference_energy_above_the_crystal_meV_per_atom": 103, "reference_structure": {"space_group": "Cmcm", "cell": {"a": 4.13, "b": 18.871, "c": 12.036}, "sites": [["Ba", "8f", 0, 0.3886, 0.0616], ["Mg", "4c", 0, 0.7351, 0.25], ["Sn", "4c", 0, 0.0925, 0.25], ["S", "4a", 0, 0, 0], ["S", "4c", 0, 0.5242, 0.25], ["S", "4c", 0, 0.8582, 0.25], ["S", "8f", 0, 0.1904, 0.1137]]}}, "ground_state": {"method": "r²SCAN+rVV10", "program": "dft", "energy_above_hull_meV_per_atom": 72, "magnetic_order": "none"}, "notes_on_the_results": {"notes": ["No polarisation or barrier is given. The reference is a non-polar structure halfway to the reversed crystal, but it has no gap, or one under 0.15 eV, in r²SCAN+rVV10 (whose gaps are usually too narrow). Each atom is taken straight to a nearby place of its kind in the reversed copy, so routes on which a group turns far, and most on which layers slide, aren't tried.", "With no path to it, a reference this high says little of how firmly the crystal is polar, and no depth is given for the polar well.", "A far one, in space group C2/c, lies 287 meV per atom above the crystal. It gives no polarisation, since it has no gap, or one under 0.15 eV, in r²SCAN+rVV10 (whose gaps are usually too narrow).", "The remaining notes are on the crystal's structure and ground state.", "At its size, the gap in r²SCAN+rVV10 is typically 20 to 40% too narrow, by our tests, and can be under half the real one."]}, "run_times": {"this_property": ["r²SCAN+rVV10 relaxation, 4 runs (18 atoms): from 17 s (80 k-points, 6 steps) to 27 s (81 k-points, 12 steps) on 16 vCPUs (Intel Xeon), summing to 84 s.", "r²SCAN+rVV10 single point, 2 runs (18 atoms): 22 s (180 k-points) and 37 s (240 k-points) on 16 vCPUs (Intel Xeon).", "r²SCAN+rVV10 single point with band energies, 6 runs (18 atoms, 120 k-points): from 11 s (bands at 8 k-points) to 38 s (bands at 172 k-points) on 16 vCPUs (Intel Xeon), summing to 2.1 min.", "The learned potential PET-OMat, screening of polarisation-switching paths (18 atoms, 3 paths): 16 s on 4 vCPUs (Intel Xeon).", "Together these used 74 vCPU-minutes."]}}